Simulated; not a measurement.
{"formula": "Co3TeO6", "space_group": "C2/c", "property": "magnetic ordering temperature, exchange couplings and magnons", "method": {"name": "r²SCAN+U (U = 2.3 eV on Co) fit to collinear orders' energies, with a classical Monte Carlo", "program": "The DFT code and UppASD 6.0.2", "known_error": "On oxides and fluorides with a U it was mostly too low, and came within a quarter of the measured ordering temperature for 7 of 9 in our first test but only 1 of 11 in a second, where it gave 0.1 to 2 times the measured one, and it was far too high for a ferromagnetic iodide."}, "notes": ["These values belong to the calculated collinear order, which may well not be the real one, and another order would have others.", "The couplings are from the energies of collinear orders, with the relaxed crystal held. 212 runs were made, in cells of up to 120 atoms. The k-meshes have 8 to 18 points.", "The model leaves out anisotropy, which can hold a collinear order against a small gain.", "The Curie–Weiss temperature is much rougher than an ordering temperature, and can have the wrong sign where couplings compete.", "A coupling's neighbours are the number of such pairs that an atom of its first site has, on average.", "With the same couplings, quantum spins S would have mean-field and Curie–Weiss temperatures (S + 1)/S times as large as these classical ones.", "With a U the couplings and magnons may still be too strong. Classical spins order too low, which can hide that in the temperature.", "An element's sites are numbered as they come in the structure.", "The values leave out spin–orbit coupling.", "The remaining notes are on the crystal's structure and ground state.", "In our tests on oxides, the gap in r²SCAN with a U missed measured ones by 0.5 eV on average, and was about as often too wide as too narrow.", "r²SCAN+U can choose the wrong magnetic order, or give one to a crystal that really has none."], "structure": {"cell": {"a": 14.821, "b": 8.857, "c": 10.382, "beta": 95.03}, "sites": [["Co", "4e", 0, 0.1893, 0.25], ["Co", "8f", 0.0247, 0.3456, 0.5379], ["Co", "8f", 0.1398, 0.1446, 0.7687], ["Co", "8f", 0.1637, 0.2929, 0.0544], ["Co", "8f", 0.2038, 0.1381, 0.4261], ["Te", "4a", 0, 0, 0], ["Te", "8f", 0.1617, 0.4996, 0.3006], ["O", "8f", 0.0705, 0.015, 0.1627], ["O", "8f", 0.0728, 0.1602, 0.9336], ["O", "8f", 0.0728, 0.1646, 0.4386], ["O", "8f", 0.0808, 0.486, 0.9377], ["O", "8f", 0.0936, 0.346, 0.2027], ["O", "8f", 0.1038, 0.3422, 0.6968], ["O", "8f", 0.2271, 0.338, 0.8901], ["O", "8f", 0.2372, 0.3506, 0.3955], ["O", "8f", 0.2493, 0.4733, 0.1698]], "relaxed_in": "r²SCAN+U (U = 2.3 eV on Co)", "starting_structure": "a measured one from the Crystallography Open Database"}, "values": {"neel_temperature_K": null, "mean_field_temperature_K": null, "curie_weiss_temperature_K": -39, "model_keeps_the_order": false, "magnon_bandwidth_meV": null, "mean_spins_with_what_they_induce_μB": {"Co1": 3.0, "Co2": 3.0, "Co3": 3.0, "Co4": 3.0, "Co5": 3.0}, "chief_couplings": [{"pair": "Co5–Co5", "distance_Å": 2.79, "neighbours": 1, "spins": "opposed", "J_meV": -4.96}, {"pair": "Co5–Co5", "distance_Å": 5.74, "neighbours": 2, "spins": "opposed", "J_meV": -0.58}, {"pair": "Co5–Co5", "distance_Å": 5.98, "neighbours": 2, "spins": "parallel", "J_meV": -0.09}, {"pair": "Co2–Co4", "distance_Å": 2.91, "neighbours": 1, "spins": "parallel", "J_meV": 5.07}, {"pair": "Co2–Co4", "distance_Å": 3.8, "neighbours": 1, "spins": "opposed", "J_meV": -0.85}, {"pair": "Co2–Co4", "distance_Å": 5.51, "neighbours": 1, "spins": "opposed", "J_meV": -0.25}, {"pair": "Co2–Co4", "distance_Å": 5.59, "neighbours": 1, "spins": "parallel", "J_meV": 0.15}, {"pair": "Co2–Co4", "distance_Å": 5.61, "neighbours": 1, "spins": "parallel", "J_meV": 0.06}, {"pair": "Co2–Co4", "distance_Å": 6.02, "neighbours": 1, "spins": "opposed", "J_meV": -0.05}, {"pair": "Co2–Co4", "distance_Å": 6.11, "neighbours": 1, "spins": "opposed", "J_meV": -1.31}, {"pair": "Co2–Co4", "distance_Å": 6.17, "neighbours": 1, "spins": "opposed", "J_meV": -0.21}, {"pair": "Co2–Co4", "distance_Å": 6.22, "neighbours": 1, "spins": "parallel", "J_meV": -1.46}, {"pair": "Co2–Co4", "distance_Å": 6.85, "neighbours": 1, "spins": "parallel", "J_meV": -0.03}, {"pair": "Co2–Co2", "distance_Å": 2.92, "neighbours": 1, "spins": "opposed", "J_meV": 3.19}, {"pair": "Co2–Co2", "distance_Å": 4.53, "neighbours": 1, "spins": "parallel", "J_meV": 0.08}, {"pair": "Co2–Co2", "distance_Å": 5.87, "neighbours": 2, "spins": "opposed", "J_meV": -0.51}, {"pair": "Co2–Co2", "distance_Å": 6.21, "neighbours": 1, "spins": "opposed", "J_meV": -1.22}, {"pair": "Co4–Co4", "distance_Å": 2.99, "neighbours": 1, "spins": "opposed", "J_meV": 2.89}, {"pair": "Co4–Co4", "distance_Å": 6.36, "neighbours": 2, "spins": "opposed", "J_meV": -1.09}, {"pair": "Co3–Co5", "distance_Å": 3.09, "neighbours": 1, "spins": "opposed", "J_meV": -6.93}, {"pair": "Co3–Co5", "distance_Å": 3.74, "neighbours": 1, "spins": "opposed", "J_meV": -0.24}, {"pair": "Co3–Co5", "distance_Å": 3.76, "neighbours": 1, "spins": "parallel", "J_meV": -0.27}, {"pair": "Co3–Co5", "distance_Å": 5.76, "neighbours": 1, "spins": "parallel", "J_meV": -0.2}, {"pair": "Co3–Co5", "distance_Å": 5.87, "neighbours": 1, "spins": "opposed", "J_meV": -0.65}, {"pair": "Co3–Co5", "distance_Å": 6.23, "neighbours": 1, "spins": "parallel", "J_meV": -0.86}, {"pair": "Co3–Co5", "distance_Å": 6.61, "neighbours": 1, "spins": "opposed", "J_meV": -0.33}, {"pair": "Co3–Co4", "distance_Å": 3.24, "neighbours": 1, "spins": "opposed", "J_meV": 1.87}, {"pair": "Co3–Co4", "distance_Å": 3.35, "neighbours": 1, "spins": "parallel", "J_meV": 0.21}, {"pair": "Co3–Co4", "distance_Å": 4.5, "neighbours": 1, "spins": "parallel", "J_meV": 0.16}, {"pair": "Co3–Co4", "distance_Å": 5.48, "neighbours": 1, "spins": "parallel", "J_meV": -0.22}, {"pair": "Co3–Co4", "distance_Å": 5.53, "neighbours": 1, "spins": "opposed", "J_meV": 0.08}, {"pair": "Co3–Co4", "distance_Å": 5.58, "neighbours": 1, "spins": "opposed", "J_meV": 0.08}, {"pair": "Co3–Co4", "distance_Å": 7.06, "neighbours": 1, "spins": "parallel", "J_meV": -0.04}, {"pair": "Co3–Co4", "distance_Å": 7.23, "neighbours": 1, "spins": "parallel", "J_meV": -0.03}, {"pair": "Co1–Co2", "distance_Å": 3.29, "neighbours": 2, "spins": "opposed", "J_meV": 1.51}, {"pair": "Co1–Co2", "distance_Å": 4.7, "neighbours": 2, "spins": "parallel", "J_meV": 0.08}, {"pair": "Co1–Co2", "distance_Å": 5.25, "neighbours": 2, "spins": "parallel", "J_meV": -0.11}, {"pair": "Co1–Co2", "distance_Å": 7.2, "neighbours": 2, "spins": "parallel", "J_meV": -0.03}, {"pair": "Co2–Co3", "distance_Å": 3.33, "neighbours": 1, "spins": "opposed", "J_meV": -2.38}, {"pair": "Co2–Co3", "distance_Å": 3.74, "neighbours": 1, "spins": "opposed", "J_meV": -0.84}, {"pair": "Co2–Co3", "distance_Å": 5.51, "neighbours": 1, "spins": "parallel", "J_meV": 0.07}, {"pair": "Co2–Co3", "distance_Å": 5.65, "neighbours": 1, "spins": "parallel", "J_meV": 0.15}, {"pair": "Co2–Co3", "distance_Å": 5.79, "neighbours": 1, "spins": "parallel", "J_meV": 0.19}, {"pair": "Co2–Co3", "distance_Å": 5.83, "neighbours": 1, "spins": "opposed", "J_meV": -0.03}, {"pair": "Co2–Co3", "distance_Å": 6.13, "neighbours": 1, "spins": "parallel", "J_meV": -0.03}, {"pair": "Co2–Co3", "distance_Å": 6.13, "neighbours": 1, "spins": "parallel", "J_meV": 0.03}, {"pair": "Co2–Co3", "distance_Å": 6.91, "neighbours": 1, "spins": "opposed", "J_meV": -0.15}, {"pair": "Co1–Co4", "distance_Å": 3.42, "neighbours": 2, "spins": "opposed", "J_meV": -1.35}, {"pair": "Co1–Co4", "distance_Å": 5.72, "neighbours": 2, "spins": "parallel", "J_meV": -0.05}, {"pair": "Co1–Co4", "distance_Å": 5.96, "neighbours": 2, "spins": "parallel", "J_meV": 0.1}, {"pair": "Co1–Co4", "distance_Å": 7.47, "neighbours": 2, "spins": "opposed", "J_meV": 0.1}, {"pair": "Co1–Co5", "distance_Å": 3.42, "neighbours": 2, "spins": "parallel", "J_meV": 0.11}, {"pair": "Co1–Co5", "distance_Å": 5.51, "neighbours": 2, "spins": "opposed", "J_meV": -0.45}, {"pair": "Co1–Co5", "distance_Å": 5.53, "neighbours": 2, "spins": "opposed", "J_meV": 0.05}, {"pair": "Co1–Co5", "distance_Å": 6.31, "neighbours": 2, "spins": "parallel", "J_meV": -0.87}, {"pair": "Co1–Co5", "distance_Å": 6.92, "neighbours": 2, "spins": "parallel", "J_meV": -0.06}, {"pair": "Co2–Co5", "distance_Å": 3.51, "neighbours": 1, "spins": "opposed", "J_meV": -4.6}, {"pair": "Co2–Co5", "distance_Å": 4.01, "neighbours": 1, "spins": "parallel", "J_meV": 0.15}, {"pair": "Co2–Co5", "distance_Å": 5.45, "neighbours": 1, "spins": "opposed", "J_meV": 0.04}, {"pair": "Co2–Co5", "distance_Å": 5.49, "neighbours": 1, "spins": "parallel", "J_meV": -0.42}, {"pair": "Co2–Co5", "distance_Å": 5.72, "neighbours": 1, "spins": "parallel", "J_meV": -0.12}, {"pair": "Co2–Co5", "distance_Å": 6.5, "neighbours": 1, "spins": "parallel", "J_meV": -0.12}, {"pair": "Co2–Co5", "distance_Å": 6.5, "neighbours": 1, "spins": "parallel", "J_meV": -0.08}, {"pair": "Co2–Co5", "distance_Å": 7.07, "neighbours": 1, "spins": "opposed", "J_meV": 0.04}, {"pair": "Co1–Co3", "distance_Å": 3.61, "neighbours": 2, "spins": "opposed", "J_meV": -1.17}, {"pair": "Co1–Co3", "distance_Å": 5.56, "neighbours": 2, "spins": "opposed", "J_meV": -0.51}, {"pair": "Co1–Co3", "distance_Å": 5.59, "neighbours": 2, "spins": "parallel", "J_meV": 0.11}, {"pair": "Co1–Co3", "distance_Å": 5.61, "neighbours": 2, "spins": "parallel", "J_meV": 0.06}, {"pair": "Co1–Co3", "distance_Å": 6.25, "neighbours": 2, "spins": "opposed", "J_meV": -0.6}, {"pair": "Co4–Co5", "distance_Å": 3.63, "neighbours": 1, "spins": "opposed", "J_meV": -1.12}, {"pair": "Co4–Co5", "distance_Å": 4.1, "neighbours": 1, "spins": "opposed", "J_meV": 0.29}, {"pair": "Co4–Co5", "distance_Å": 4.1, "neighbours": 1, "spins": "parallel", "J_meV": 0.08}, {"pair": "Co4–Co5", "distance_Å": 5.26, "neighbours": 1, "spins": "parallel", "J_meV": -0.28}, {"pair": "Co4–Co5", "distance_Å": 5.55, "neighbours": 1, "spins": "parallel", "J_meV": -0.02}, {"pair": "Co4–Co5", "distance_Å": 5.61, "neighbours": 1, "spins": "parallel", "J_meV": 0.34}, {"pair": "Co4–Co5", "distance_Å": 5.64, "neighbours": 1, "spins": "opposed", "J_meV": 0.04}, {"pair": "Co4–Co5", "distance_Å": 6.12, "neighbours": 1, "spins": "opposed", "J_meV": -0.32}, {"pair": "Co4–Co5", "distance_Å": 6.74, "neighbours": 1, "spins": "opposed", "J_meV": -0.04}, {"pair": "Co4–Co5", "distance_Å": 6.86, "neighbours": 1, "spins": "parallel", "J_meV": -0.03}, {"pair": "Co3–Co3", "distance_Å": 4.13, "neighbours": 1, "spins": "parallel", "J_meV": -0.09}, {"pair": "Co3–Co3", "distance_Å": 5.54, "neighbours": 2, "spins": "parallel", "J_meV": -0.3}, {"pair": "Co3–Co3", "distance_Å": 5.79, "neighbours": 2, "spins": "opposed", "J_meV": -0.63}, {"pair": "Co1–Co1", "distance_Å": 6.18, "neighbours": 2, "spins": "opposed", "J_meV": -1.45}]}, "measured": ["The measured magnetic order is antiferromagnetic, at low temperature (quoted by Kim et al., Physical Review Letters, 2015).", "The measured Néel temperature is 26 K, by neutron diffraction, on a single crystal (quoted by Lynn et al., Journal of Research of the National Institute of Standards and Technology, 2012).", "A real order can be non-collinear, or repeat over a longer distance than any of the few arrangements that are calculated."], "ground_state": {"method": "r²SCAN+U", "program": "dft", "energy_above_hull_meV_per_atom": 0, "magnetic_order": "antiferromagnetic"}, "notes_on_the_results": {"notes": ["They are fitted to E = −Σ J e·e over pairs of unit vectors, so a positive J favours parallel spins. There are 110 couplings, out to 7.5 Å, which take in those of longer bonds. Of the couplings, 27 are too small to tell from none, and taken as none. The fit misses the energies by 0.02 meV per spin, where those energies span 11 meV per spin.", "All of one atom's couplings add up to: Co1 +6.49, Co2 +11.8, Co3 +11.7, Co4 +6.33, Co5 +17.5 meV. In such a sum each counts as positive where it favours this order. In the model, parallel spins lie 11 meV per spin above this order, with the structure held.", "Cooled in UppASD, the model ends in a spiral or canted state, 0.80 meV per spin below this order. That gain is 12.5% of the cooled state's energy. In that state the Co4–Co4 pairs at 2.99 Å that are opposed in this order have a mean cosine of +1.00, and the Co3–Co4 pairs at 3.24 Å that are opposed in this order have a mean cosine of +0.36.", "In a classical Monte Carlo (UppASD) the cooled state orders at 23 K, against 55 K in mean field. Since that state isn't the collinear order that was calculated, neither of its temperatures is given as a value."]}, "run_times": {"this_property": ["r²SCAN+U single point, 212 runs (spin-polarised): from 29 s (60 atoms, 18 k-points) to 5.2 min (120 atoms, 8 k-points) on 16 vCPUs, summing to 4.9 h.", "UppASD, classical Heisenberg Monte Carlo temperature scan with the model's ground state (18 spins and 318 couplings per cell, supercells of some thousands of spins): 1.7 min on 16 vCPUs (AMD EPYC).", "Together these used 79 vCPU-hours."]}}